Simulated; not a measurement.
{"formula": "GdIn3", "space_group": "Pm-3m", "property": "relaxed structure and ground state", "method": {"name": "optB88-vdW", "program": "VASP 6.6.1", "in_general": "The crystal is relaxed with density functional theory in VASP, a plane-wave PAW code, using optB88-vdW, a nonlocal van der Waals functional, with spin. DFT starts from a learned potential's guess (PET-MAD or PET-OMat) where that lies near the starting structure, and from the starting structure too where the guess goes far. A few collinear magnetic orders are tried wherever a moment survives, and the relaxation keeps the starting symmetry unless such an order lowers it. All this is at 0 K, for perfectly ordered crystals, without zero-point energy, spin–orbit coupling or a Hubbard U. VASP gives the energies, forces and stresses, and our own optimiser moves the atoms and the cell, with the stress corrected for the finite cutoff."}, "values": {"volume_Å3_per_atom": 25.33, "density_g_per_cm3": 8.22, "formation_energy_eV_per_atom": -0.445, "band_gap_eV": 0.0, "magnetic_order": "antiferromagnetic", "net_spin_moment_μB_per_formula_unit": 0.0, "largest_atomic_spin_moment_μB": 6.99}, "structure": {"cell": {"a": 4.662}, "sites": [["Gd", "1a", 0, 0, 0], ["In", "3c", 0, 0.5, 0.5]], "relaxed_in": "optB88-vdW", "starting_structure": "a calculated one from the Materials Project", "before_relaxation": {"space_group": "Pm-3m", "cell": {"a": 4.639}, "sites": [["Gd", "1a", 0, 0, 0], ["In", "3c", 0, 0.5, 0.5]]}}, "notes_on_the_results": {"notes": ["Relaxed GdIn₃: space group Pm-3m, 4 atoms in the primitive cell, 25.33 Å³ per atom, 8.22 g/cm³", "Neighbours: Gd has 12 In at 3.30 Å [cuboctahedron]. In has 4 Gd at 3.30 Å and 8 In at 3.30 Å [cuboctahedron].", "Formation energy: −0.445 eV per atom, from hcp Gd (space group P6_3/mmc, antiferromagnetic in optB88-vdW, unlike the real metal) and tetragonal In (space group I4/mmm).", "Magnetism: antiferromagnetic, with no net moment. Spins are opposed in 1/3 of the Gd–Gd pairs at 4.66 Å and in 2/3 at 6.59 Å. The spins form alternating (100) layers, 4.7 Å apart. The moments within atomic spheres, whose radii are about 0.4 of each atom's shortest bond and so grow with it, are Gd ±6.99 μB.", "This is the lowest state found from four collinear starts. On the structure relaxed from parallel spins, rougher runs with fewer k-points give the states these energies in meV per Gd, by the share of Gd–Gd pairs that are opposed: this order (1/3 at 4.66 Å), −15.4; 2/3 at 4.66 Å, −14.3; parallel, 0; all at 4.66 Å, +2.0. With the full k-points, and relaxed only where that promised a gain, this state lies 14.3 meV per Gd below parallel spins. Relaxing this order promised next to no gain, so its structure is the one to which the parallel start relaxed.", "Band gap (optB88-vdW): none, so it is a metal. The density of states at the Fermi level, averaged over about 0.1 eV, is 0.62 per eV per atom."]}, "run_times": {"this_calculation": ["VASP, optB88-vdW single point, 6 runs (spin-polarised): from 27 s (4 atoms, 54 k-points, light settings) to 6.9 min (8 atoms, 512 k-points) on 16 vCPUs, summing to 15 min.", "The learned potential PET-OMat, finite-difference Hessian to precondition DFT's relaxation, 2 runs (4 atoms): 6 to 9 s each on 4 vCPUs (AMD EPYC).", "VASP, optB88-vdW relaxation, 2 runs (4 atoms, spin-polarised): 5.4 min (1,024 k-points, 3 steps) and 6.8 min (256 k-points, 8 steps) on 16 vCPUs (Intel Xeon).", "VASP, optB88-vdW single point with band energies (8 atoms, 512 k-points, bands at 65 k-points, spin-polarised): 21 min on 16 vCPUs (Intel Xeon).", "Together these used 13 vCPU-hours."]}}